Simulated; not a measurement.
{"formula": "V3CrFe2", "space_group": "Cmmm", "property": "magnetic ground state among collinear orders", "method": {"name": "r²SCAN", "program": "dft", "known_error": "On metals of V to Ni other than oxides and halides in our tests, it told rightly whether a magnet has a net moment or is an antiferromagnet in 82 of 96, made strong magnets' net moments 14% too large on average, and gave moments to 13 of 22 that have no magnetic order. Its competing phases and elements may have used any of our builds. Put on one zero, their energies agreed within 0.13 meV per atom in nine of ten, but about one magnetic run in fifty ended in another state."}, "notes": ["The moments are spins alone, and a site's is that within a sphere whose radius is about 0.4 of its atom's shortest bond.", "A label such as V1 counts that element's sites, in the structure's order.", "The polarisation is averaged over about 0.1 eV.", "Moments that are too large can reverse the polarisation's sign, as they do in iron.", "r²SCAN puts the magnetic metals Cr, Fe and Co too low in energy beside many of their compounds, so one that has been made can seem unstable, most of all where that element is among its competing phases.", "In our tests r²SCAN made most magnetic metals' net moments too large, a few by over half. A weak moment can be several times too large, and even a large one may not be real.", "r²SCAN's large moments on V made several metals' volumes over 5% too large in our tests."], "caution": "Some of these results are doubtful; see the notes after them.", "structure": {"cell": {"a": 4.173, "b": 12.503, "c": 5.872}, "sites": [["V", "4k", 0, 0, 0.2513], ["V", "8n", 0, 0.3338, 0.2509], ["Cr", "4i", 0, 0.1662, 0], ["Fe", "2b", 0.5, 0, 0], ["Fe", "2c", 0.5, 0, 0.5], ["Fe", "4j", 0, 0.1661, 0.5]], "relaxed_in": "r²SCAN", "starting_structure": "a calculated one from the Alexandria database"}, "values": {"magnetic_order": "ferrimagnetic", "kind_of_order_is_decided_in_this_method": true, "net_moment_μB_per_formula_unit": 1.16, "magnetisation_T": 0.18, "site_moments_μB": {"V1": -1.47, "V2": -1.5, "Cr": 1.82, "Fe1": 2.38, "Fe2": 2.39, "Fe3": 2.45}, "spin_polarisation_at_fermi_level_percent": 23, "list_of_orders": [{"order": "the ground state's order (spins opposed in all of the Fe3–V1 pairs at 2.54 Å, all of the Fe2–V2 pairs at 2.54 Å, all of the Fe1–V2 pairs at 2.55 Å and all of the Fe3–V2 pairs at 2.55 Å)", "energy_meV_per_magnetic_atom": 0}, {"order": "spins opposed in all of the Fe3–V1 pairs at 2.54 Å, all of the Fe2–V2 pairs at 2.54 Å, none of the Fe1–V2 pairs at 2.55 Å and all of the Fe3–V2 pairs at 2.55 Å (0.5 to 2.3 μB on Fe)", "energy_meV_per_magnetic_atom": 47}, {"order": "spins opposed in all of the Fe3–V1 pairs at 2.54 Å, all of the Fe2–V2 pairs at 2.54 Å, all of the Fe1–V2 pairs at 2.55 Å and 2/3 of the Fe3–V2 pairs at 2.55 Å (0.7 to 1.3 μB on V and 1.0 μB on Cr)", "energy_meV_per_magnetic_atom": 82}]}, "ground_state": {"method": "r²SCAN", "program": "dft", "energy_above_hull_meV_per_atom": 11}, "notes_on_the_results": {"notes": ["By their coarse meshes of k-points, the list's energies can be several meV off.", "Spins are opposed in all of the Fe3–V1 pairs at 2.54 Å and in all of the Fe2–V2 pairs at 2.54 Å.", "This is the lowest state found from 88 collinear starts. The list's distances and energies, per V or Cr or Fe atom, are from rougher runs with fewer k-points, on the structure relaxed from parallel spins. Some spins of a parallel start turned over by themselves, so there is no relaxed parallel state to compare with. The list leaves out further states, from +121 up."]}}